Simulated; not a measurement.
{"formula": "RbIn2CrF6", "space_group": "Pnnm", "property": "magnetic ground state among collinear orders", "method": {"name": "r²SCAN+U (U = 1 eV on Cr)", "program": "dft", "known_error": "On oxides and halides with a U in our tests, it told rightly whether a magnet has a net moment or is an antiferromagnet in 158 of 184, missed measured ordered moments by 0.3 μB on average, and gave an order to 10 of 11 that really have none. Its competing phases and elements may have used any of our builds. Put on one zero, their energies agreed within 0.13 meV per atom in nine of ten, but about one magnetic run in fifty ended in another state."}, "notes": ["The moments are spins alone, and a site's is that within a sphere whose radius is about 0.4 of its atom's shortest bond.", "In our tests on five chlorides and bromides, the gap in r²SCAN with a U was up to 1.5 eV too narrow. We have tested no fluoride, whose gap may be several eV too narrow."], "caution": "Some of these results are doubtful; see the notes after them.", "structure": {"cell": {"a": 7.163, "b": 9.013, "c": 5.808}, "sites": [["Rb", "2a", 0, 0, 0], ["In", "4g", 0.4308, 0.2366, 0], ["Cr", "2c", 0, 0.5, 0], ["F", "4g", 0.0997, 0.3017, 0], ["F", "8h", 0.1718, 0.5552, 0.2405]], "relaxed_in": "r²SCAN+U (U = 1 eV on Cr)", "starting_structure": "a calculated one from the Alexandria database"}, "values": {"magnetic_order": "ferromagnetic", "kind_of_order_is_decided_in_this_method": false, "net_moment_μB_per_formula_unit": 3.0, "magnetisation_T": 0.19, "site_moments_μB": {"Cr": 2.42}, "list_of_orders": [{"order": "spins opposed in all of the Cr–Cr pairs at 5.81 Å, half at 6.45 Å and all at 7.16 Å", "energy_meV_per_magnetic_atom": -0.1}, {"order": "spins opposed in all of the Cr–Cr pairs at 5.81 Å, half at 6.45 Å and none at 7.16 Å", "energy_meV_per_magnetic_atom": -0.1}, {"order": "parallel spins", "energy_meV_per_magnetic_atom": 0}, {"order": "spins opposed in none of the Cr–Cr pairs at 5.81 Å, half at 6.45 Å and none at 7.16 Å", "energy_meV_per_magnetic_atom": 0.0}]}, "ground_state": {"method": "r²SCAN+U", "program": "dft", "energy_above_hull_meV_per_atom": 44}, "notes_on_the_results": {"notes": ["By their coarse meshes of k-points, the list's energies can be several meV off.", "The lowest orders that were compared lie within 1 meV per magnetic atom of each other, so in this method the crystal would order only below about 10 K, if at all, unless other pairs of spins couple more strongly.", "The magnetic order is undecided, since the lowest states are too close to rank with confidence. One of them has opposed spins and no net moment, and the values are for another.", "This is the lowest state found from seven collinear starts. The list's distances and energies, per Cr, are from rougher runs with fewer k-points, on the structure relaxed from parallel spins. The differences below zero are too small for those runs to tell, and the lowest had no final run. The gap depends on the order: in r²SCAN+U and on the same k-points, another state, with opposed spins and no net moment, has a gap that is 0.22 eV wider. The list leaves out further states, from 0.0 up."]}}